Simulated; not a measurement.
{"formula": "La6Mg5In", "space_group": "Cmmm", "property": "orbital make-up of the electronic states", "method": {"name": "r²SCAN, with Löwdin's projections of the states", "program": "our DFT code", "known_error": "In our tests on 61 crystals, our DFT code and VASP agreed within 0.05 eV on a centre and 1 point on a share nine times in ten, but another choice of orbitals often changes a share by 10 to 60% of itself, and typically moves a centre by 0.1 eV, or by 0.3 for an early metal's d and 0.7 for a metal's p."}, "notes": ["Our DFT code projects the states on free atoms' orbitals, made orthogonal by Löwdin's method, and our own script averages over energy, so counts and shares are approximate.", "A shell's centre is the mean energy of the middle 80% of its filled states, over all its element's atoms, and its marks are the means around their 10% and 90% points. Its count includes its share of the bonds, so a formally empty shell has one too.", "Energies are from the Fermi level, and states are counted down to −12 eV, or −17 for La 5d, In 5s and In 5p. A shell may have gaps between its marks, so its centre is a mean and needn't be a level. Weight in a distant band can pull a mark far out, and the centre too.", "Densities of states are of both spins, and are converged to about 5%, except beside narrow peaks and in dips. Those at the Fermi level are averaged over about 0.1 eV, so beside a steep edge they take in its tail.", "The rest of the states lies in shells that aren't named, such as most elements' outer s, or in no orbital, as between the atoms. Most metals' empty p shells aren't projected on, so their neighbours' counts and shares take in part of that weight.", "The d shell of La is wide enough to take in part of the neighbours' states, so its weight in the filled states and at the Fermi level can be too high.", "The f shell of La is empty in the free atom, so its count is mixed in from other states, and its weight in the filled states and at the Fermi level depends much on the projection.", "These states are calculated without spin–orbit coupling, which would split In 5p."], "values": {"filled_shells": {"La 5d": {"electrons_per_atom": 2.6, "centre_eV": -1.14, "lower_mark_eV": -2.9, "upper_mark_eV": -0.2}, "La 4f": {"electrons_per_atom": 0.1, "centre_eV": -0.67, "lower_mark_eV": -1.9, "upper_mark_eV": -0.1}, "In 5s": {"electrons_per_atom": 1.2, "centre_eV": -5.33, "lower_mark_eV": -5.7, "upper_mark_eV": -3.7}, "In 5p": {"electrons_per_atom": 2.3, "centre_eV": -1.37, "lower_mark_eV": -2.9, "upper_mark_eV": -0.4}}, "states_at_the_fermi_level_per_eV_per_atom": 1.15, "mean_states_per_eV_per_atom_in_ranges_from_the_fermi_level": {"−1.5 to 0 eV": 0.93, "−0.3 to 0 eV": 1.03, "0 to 0.3 eV": 0.98, "0 to 1.5 eV": 1.08}, "shares_at_the_fermi_level_percent": {"La 5d": 72, "In 5p": 6, "La 4f": 6, "the rest": 15}, "states_at_the_fermi_level_per_eV_per_atom_of_its_element": {"La 5d": 1.66, "La 4f": 0.13, "In 5s": 0.024, "In 5p": 0.86}}, "structure": {"cell": {"a": 5.618, "b": 16.865, "c": 7.943}, "sites": [["La", "4k", 0, 0, 0.2535], ["La", "8n", 0, 0.3344, 0.2505], ["Mg", "2b", 0.5, 0, 0], ["Mg", "4i", 0, 0.1668, 0], ["Mg", "4j", 0, 0.1705, 0.5], ["In", "2c", 0.5, 0, 0.5]], "relaxed_in": "r²SCAN", "starting_structure": "a calculated one from the Alexandria database"}, "ground_state": {"method": "r²SCAN", "program": "our DFT code", "energy_above_hull_meV_per_atom": 10, "magnetic_order": "none"}, "notes_on_the_results": {"notes": ["Within 1.5 eV of the Fermi level the density of states, per eV and atom and averaged over about 0.1 eV, is highest (1.96) at the upper end of that range. Within 1.5 eV of the Fermi level it is lowest (0.27) at +0.55 eV."]}, "run_times": {"this_property": ["Our DFT code, r²SCAN single point with density of states (12 atoms, 245 k-points, 1,521-point k-mesh for the density of states): 49 s on 16 vCPUs (AMD EPYC)."]}}